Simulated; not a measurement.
{"formula": "GdPtAl", "space_group": "Pnma", "property": "Mössbauer parameters", "of": {"nucleus": "155Gd"}, "method": {"name": "r²SCAN", "program": "dft", "known_error": "In our tests its isomer shifts missed 17 measured ones by 0.02 mm/s on average, of a range of 0.7."}, "notes": ["The parameters are for atoms at rest. Velocities are for the γ ray of 86.5 keV. The coupling is eQVzz, for the ground level's tabulated quadrupole moment Q of +1270 mb (Stone, IAEA, INDC(NDS)-0833, 2021).", "The isomer shift is against a source in SmPd₃, from the density at the nucleus by a straight line that is fitted to the measured shifts of 17 sites. Thirteen of those sites are in closely related silicides, and none is in an oxide. In our tests on three metals, Vzz was 0.4 to 1.6 times the measured one.", "Spin–orbit coupling is left out, which can move the gradients at and beside Gd and Pt. In our tests it moved some heavy elements' by next to nothing, and Bi's in Bi₂Se₃ by over half.", "The gradients are those of the magnetic state, whose order, uneven filling of the orbitals or slight distortion can give a site a gradient or an asymmetry that the structure's symmetry forbids.", "The remaining notes are on the crystal's structure and ground state.", "r²SCAN can choose the wrong magnetic order in a metal."], "caution": "The crystal's structure or ground state is in some doubt; see the notes after the results.", "values": {"sites": {"Gd": {"isomer_shift_mm_per_s": 0.26, "quadrupole_coupling_mm_per_s": 4.93, "Vzz_1e21_V_per_m2": 11.2, "asymmetry": 0.07, "Vzz_axis": "at 23° to its shortest bond (to Pt)"}}}, "structure": {"cell": {"a": 7.013, "b": 4.424, "c": 7.725}, "sites": [["Gd", "4c", 0.0294, 0.25, 0.1812], ["Pt", "4c", 0.2775, 0.25, 0.8851], ["Al", "4c", 0.1439, 0.25, 0.5654]], "relaxed_in": "r²SCAN", "starting_structure": "a calculated one from the Open Quantum Materials Database"}, "ground_state": {"method": "r²SCAN", "program": "dft", "energy_above_hull_meV_per_atom": 0, "magnetic_order": "antiferromagnetic"}, "notes_on_the_results": {"notes": ["No hyperfine field is given, since in our tests at Eu and Gd its contact part was 3 to 8 times the whole measured field.", "The remaining notes are on the crystal's structure and ground state.", "Learned potentials relaxed some other structures of this formula and put them higher, and DFT didn't calculate them, so one may still be lower."]}, "run_times": {"this_property": ["r²SCAN single point with electric field gradients, 2 runs (24 atoms, spin-polarised): 1.7 min (200 k-points) and 3.4 min (420 k-points) on 16 vCPUs (AMD EPYC)."]}}